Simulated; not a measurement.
{"material": "amorphous Si₀.₇Ti₀.₃O₂ on GaN", "family": "amorphous insulators on GaN and silicon carbide", "design": {"channel": "GaN", "host": "Si", "guest": "Ti", "share": 0.3, "nitrogen": 0}, "what": "one periodic stack of amorphous Si₀.₇Ti₀.₃O₂ and GaN(0001), with two interfaces", "formula": "Ga120Ti12H18N120O89Si28", "method": "Quenched from the melt with the learned potential PET-MAD, and partly relaxed in r²SCAN with the channel's inner planes held. The barriers use this stack's line-up, HSE06 edges for the channel, and dielectric-dependent PBE0 edges for the vibrating glass. The channel is two mirrored halves, whose backs are capped with hydrogen and face each other across a gap.", "check_against_measurements": {"summary": "Barriers for holes were compared with 18 photoemission values from three groups, mostly of simple oxides on GaN. A change of insulator within one group's values was 0.63 eV off, against 1.03 eV for predicting no change, but among the metal oxides alone it was hardly better than predicting no change. Barriers for electrons failed the same check (1.6 eV off, no better than no change), and oxynitrides, the interface's own dipole and the other properties are unchecked.", "properties": {"barrier for holes": {"bar": "missed, with an error in a change of 0.63 eV, where 0.5 was allowed and predicting no change gives 1.03", "least_change_taken_as_resolved": "0.65 eV"}}, "failed": {"barrier for electrons": "an error in a change of 1.63 eV, against a bar of 0.50 and 1.60 for predicting no change"}}, "known_limit": "Against 12 measured cases on GaN and SiC, ten of this method's conduction edges were within about 0.8 eV, as often high as low. MgO's was about 3 eV too low, and that of an oxide of Al and Ti 1.5 eV too high. So a change in the barrier for electrons between insulators was no better than predicting none.", "caveats": ["By our own rule, a cell is partly crystallised if its cations' strongest Bragg peak is over half a perfect crystal's. Glassy ones have 0.15 to 0.4 of it, and some lie between.", "The hybrid's gaps of these glasses can miss those of real films by about 2 eV either way. Silica's is 9.9 eV against a measured 8.9 (Afanas'ev and Stesmans, 2000), and MgO's barriers on GaN are 2.3 eV for holes and 0.1 for electrons, against a measured 1.2 and 2.8 (Supardan and colleagues, 2019)."], "against_photoemission": "This very pair wasn't compared. In the check's SiO₂ on GaN, the barrier for holes is within 0.1 eV of the median of 2 series of measurements (whose values span 1.2 eV). This design may miss by another amount.", "quench_ps": 13.8, "partly_crystallised": false, "strongest_bragg_peak_of_the_cations": 0.203, "barriers_ev": {"electrons": 1.73, "holes": 2.328}, "r2scan_gap_at_one_k_point_ev": 2.36, "largest_force_left_ev_angstrom": 0.135, "structure_from_learned_potential": {"lattice_angstrom": [[9.567, 5.524, 0.0], [-9.567, 5.524, 0.0], [0.0, 0.0, 47.592]], "sites_fractional": [["Ga", 0.9992, 0.4991, 0.5893], ["Ga", 0.1641, 0.8324, 0.5901], ["Ga", 0.0008, 0.9996, 0.5839], ["Ga", 0.1618, 0.3292, 0.59], ["Ga", 0.3268, 0.6594, 0.5907], ["Ga", 0.3322, 0.1666, 0.5905], ["Ga", 0.4952, 0.499, 0.5915], ["Ga", 0.6608, 0.8302, 0.5868], ["Ga", 0.5118, 0.0019, 0.59], ["Ga", 0.6741, 0.339, 0.5924], ["Ga", 0.8328, 0.6704, 0.5884], ["Ga", 0.8246, 0.1635, 0.5859], ["N", 0.1661, 0.6667, 0.5766], ["N", 0.3394, 0.9994, 0.5786], ["N", 0.1688, 0.1678, 0.5739], ["N", 0.3277, 0.4946, 0.5762], ["N", 0.4943, 0.8281, 0.5761], ["N", 0.5034, 0.3348, 0.5787], ["N", 0.6617, 0.6652, 0.5759], ["N", 0.8274, 0.9973, 0.5758], ["N", 0.6652, 0.1726, 0.5748], ["N", 0.8339, 0.5041, 0.5762], ["N", 0.0006, 0.8326, 0.5737], ["N", 0.9953, 0.3279, 0.5756], ["Ga", 0.1669, 0.6668, 0.5355], ["Ga", 0.334, 0.0001, 0.5361], ["Ga", 0.1686, 0.1685, 0.5341], ["Ga", 0.3329, 0.4992, 0.5355], ["Ga", 0.4981, 0.8322, 0.5349], ["Ga", 0.501, 0.3338, 0.5365], ["Ga", 0.6657, 0.6655, 0.5348], ["Ga", 0.8324, 0.9996, 0.5338], ["Ga", 0.6657, 0.1681, 0.5344], ["Ga", 0.8331, 0.5, 0.5354], ["Ga", 0.0003, 0.8321, 0.5338], ["Ga", 0.0006, 0.3333, 0.5347], ["N", 0.0, 0.5, 0.5215], ["N", 0.1667, 0.8333, 0.5215], ["N", 0.0, 0.0, 0.5215], ["N", 0.1667, 0.3333, 0.5215], ["N", 0.3333, 0.6667, 0.5215], ["N", 0.3333, 0.1667, 0.5215], ["N", 0.5, 0.5, 0.5215], ["N", 0.6667, 0.8333, 0.5215], ["N", 0.5, 0.0, 0.5215], ["N", 0.6667, 0.3333, 0.5215], ["N", 0.8333, 0.6667, 0.5215], ["N", 0.8333, 0.1667, 0.5215], ["Ga", 0.0, 0.5, 0.4804], ["Ga", 0.1667, 0.8333, 0.4804], ["Ga", 0.0, 0.0, 0.4804], ["Ga", 0.1667, 0.3333, 0.4804], ["Ga", 0.3333, 0.6667, 0.4804], ["Ga", 0.3333, 0.1667, 0.4804], ["Ga", 0.5, 0.5, 0.4804], ["Ga", 0.6667, 0.8333, 0.4804], ["Ga", 0.5, 0.0, 0.4804], ["Ga", 0.6667, 0.3333, 0.4804], ["Ga", 0.8333, 0.6667, 0.4804], ["Ga", 0.8333, 0.1667, 0.4804], ["N", 0.1667, 0.6667, 0.467], ["N", 0.3333, 1.0, 0.467], ["N", 0.1667, 0.1667, 0.467], ["N", 0.3333, 0.5, 0.467], ["N", 0.5, 0.8333, 0.467], ["N", 0.5, 0.3333, 0.467], ["N", 0.6667, 0.6667, 0.467], ["N", 0.8333, 1.0, 0.467], ["N", 0.6667, 0.1667, 0.467], ["N", 0.8333, 0.5, 0.467], ["N", 0.0, 0.8333, 0.467], ["N", 1.0, 0.3333, 0.467], ["Ga", 0.1667, 0.6667, 0.4258], ["Ga", 0.3333, 1.0, 0.4258], ["Ga", 0.1667, 0.1667, 0.4258], ["Ga", 0.3333, 0.5, 0.4258], ["Ga", 0.5, 0.8333, 0.4258], ["Ga", 0.5, 0.3333, 0.4258], ["Ga", 0.6667, 0.6667, 0.4258], ["Ga", 0.8333, 1.0, 0.4258], ["Ga", 0.6667, 0.1667, 0.4258], ["Ga", 0.8333, 0.5, 0.4258], ["Ga", 0.0, 0.8333, 0.4258], ["Ga", 1.0, 0.3333, 0.4258], ["N", 0.0, 0.5, 0.4124], ["N", 0.1667, 0.8333, 0.4124], ["N", 0.0, 0.0, 0.4124], ["N", 0.1667, 0.3333, 0.4124], ["N", 0.3333, 0.6667, 0.4124], ["N", 0.3333, 0.1667, 0.4124], ["N", 0.5, 0.5, 0.4124], ["N", 0.6667, 0.8333, 0.4124], ["N", 0.5, 0.0, 0.4124], ["N", 0.6667, 0.3333, 0.4124], ["N", 0.8333, 0.6667, 0.4124], ["N", 0.8333, 0.1667, 0.4124], ["Ga", 0.0, 0.5, 0.3713], ["Ga", 0.1667, 0.8333, 0.3713], ["Ga", 0.0, 0.0, 0.3713], ["Ga", 0.1667, 0.3333, 0.3713], ["Ga", 0.3333, 0.6667, 0.3713], ["Ga", 0.3333, 0.1667, 0.3713], ["Ga", 0.5, 0.5, 0.3713], ["Ga", 0.6667, 0.8333, 0.3713], ["Ga", 0.5, 0.0, 0.3713], ["Ga", 0.6667, 0.3333, 0.3713], ["Ga", 0.8333, 0.6667, 0.3713], ["Ga", 0.8333, 0.1667, 0.3713], ["N", 0.1667, 0.6667, 0.3578], ["N", 0.3333, 1.0, 0.3578], ["N", 0.1667, 0.1667, 0.3578], ["N", 0.3333, 0.5, 0.3578], ["N", 0.5, 0.8333, 0.3578], ["N", 0.5, 0.3333, 0.3578], ["N", 0.6667, 0.6667, 0.3578], ["N", 0.8333, 1.0, 0.3578], ["N", 0.6667, 0.1667, 0.3578], ["N", 0.8333, 0.5, 0.3578], ["N", 0.0, 0.8333, 0.3578], ["N", 1.0, 0.3333, 0.3578], ["H", 0.3333, 1.0, 0.3364], ["H", 0.1667, 0.1667, 0.3364], ["H", 0.3333, 0.5, 0.3364], ["H", 0.5, 0.8333, 0.3364], ["H", 0.6667, 0.6667, 0.3364], ["H", 0.6667, 0.1667, 0.3364], ["H", 0.8333, 0.5, 0.3364], ["H", 0.0, 0.8333, 0.3364], ["H", 1.0, 0.3333, 0.3364], ["Ga", 0.0102, 0.5014, 0.9997], ["Ga", 0.1645, 0.8317, 0.9989], ["Ga", 0.9999, 0.0016, 0.9985], ["Ga", 0.1666, 0.3322, 0.9995], ["Ga", 0.3384, 0.6716, 0.9997], ["Ga", 0.3348, 0.1682, 0.0004], ["Ga", 0.4995, 0.495, 0.0014], ["Ga", 0.6667, 0.8332, 0.0017], ["Ga", 0.5119, 0.0101, 0.9995], ["Ga", 0.6742, 0.3374, 0.0029], ["Ga", 0.8392, 0.6702, 0.0002], ["Ga", 0.8438, 0.1674, 0.0006], ["N", 0.1723, 0.671, 0.0135], ["N", 0.3361, 0.0005, 0.0116], ["N", 0.166, 0.1674, 0.013], ["N", 0.3352, 0.5001, 0.0131], ["N", 0.5019, 0.8379, 0.0133], ["N", 0.5027, 0.3329, 0.0147], ["N", 0.6673, 0.6623, 0.0131], ["N", 0.8332, 0.9956, 0.0141], ["N", 0.6788, 0.1718, 0.015], ["N", 0.8446, 0.5072, 0.013], ["N", 0.0012, 0.8357, 0.0142], ["N", 0.0059, 0.335, 0.0148], ["Ga", 0.1673, 0.6675, 0.0542], ["Ga", 0.3334, 0.9994, 0.0536], ["Ga", 0.1658, 0.1666, 0.0541], ["Ga", 0.3328, 0.4998, 0.0543], ["Ga", 0.4997, 0.834, 0.0544], ["Ga", 0.5, 0.3331, 0.0552], ["Ga", 0.6671, 0.6659, 0.0546], ["Ga", 0.8341, 0.9997, 0.0547], ["Ga", 0.6686, 0.1668, 0.0551], ["Ga", 0.836, 0.5019, 0.0544], ["Ga", 0.0005, 0.834, 0.0544], ["Ga", 0.0007, 0.3335, 0.0549], ["N", 0.0, 0.5, 0.068], ["N", 0.1667, 0.8333, 0.068], ["N", 0.0, 0.0, 0.068], ["N", 0.1667, 0.3333, 0.068], ["N", 0.3333, 0.6667, 0.068], ["N", 0.3333, 0.1667, 0.068], ["N", 0.5, 0.5, 0.068], ["N", 0.6667, 0.8333, 0.068], ["N", 0.5, 0.0, 0.068], ["N", 0.6667, 0.3333, 0.068], ["N", 0.8333, 0.6667, 0.068], ["N", 0.8333, 0.1667, 0.068], ["Ga", 0.0, 0.5, 0.1091], ["Ga", 0.1667, 0.8333, 0.1091], ["Ga", 0.0, 0.0, 0.1091], ["Ga", 0.1667, 0.3333, 0.1091], ["Ga", 0.3333, 0.6667, 0.1091], ["Ga", 0.3333, 0.1667, 0.1091], ["Ga", 0.5, 0.5, 0.1091], ["Ga", 0.6667, 0.8333, 0.1091], ["Ga", 0.5, 0.0, 0.1091], ["Ga", 0.6667, 0.3333, 0.1091], ["Ga", 0.8333, 0.6667, 0.1091], ["Ga", 0.8333, 0.1667, 0.1091], ["N", 0.1667, 0.6667, 0.1226], ["N", 0.3333, 1.0, 0.1226], ["N", 0.1667, 0.1667, 0.1226], ["N", 0.3333, 0.5, 0.1226], ["N", 0.5, 0.8333, 0.1226], ["N", 0.5, 0.3333, 0.1226], ["N", 0.6667, 0.6667, 0.1226], ["N", 0.8333, 1.0, 0.1226], ["N", 0.6667, 0.1667, 0.1226], ["N", 0.8333, 0.5, 0.1226], ["N", 0.0, 0.8333, 0.1226], ["N", 1.0, 0.3333, 0.1226], ["Ga", 0.1667, 0.6667, 0.1637], ["Ga", 0.3333, 1.0, 0.1637], ["Ga", 0.1667, 0.1667, 0.1637], ["Ga", 0.3333, 0.5, 0.1637], ["Ga", 0.5, 0.8333, 0.1637], ["Ga", 0.5, 0.3333, 0.1637], ["Ga", 0.6667, 0.6667, 0.1637], ["Ga", 0.8333, 1.0, 0.1637], ["Ga", 0.6667, 0.1667, 0.1637], ["Ga", 0.8333, 0.5, 0.1637], ["Ga", 0.0, 0.8333, 0.1637], ["Ga", 1.0, 0.3333, 0.1637], ["N", 0.0, 0.5, 0.1772], ["N", 0.1667, 0.8333, 0.1772], ["N", 0.0, 0.0, 0.1772], ["N", 0.1667, 0.3333, 0.1772], ["N", 0.3333, 0.6667, 0.1772], ["N", 0.3333, 0.1667, 0.1772], ["N", 0.5, 0.5, 0.1772], ["N", 0.6667, 0.8333, 0.1772], ["N", 0.5, 0.0, 0.1772], ["N", 0.6667, 0.3333, 0.1772], ["N", 0.8333, 0.6667, 0.1772], ["N", 0.8333, 0.1667, 0.1772], ["Ga", 0.0, 0.5, 0.2183], ["Ga", 0.1667, 0.8333, 0.2183], ["Ga", 0.0, 0.0, 0.2183], ["Ga", 0.1667, 0.3333, 0.2183], ["Ga", 0.3333, 0.6667, 0.2183], ["Ga", 0.3333, 0.1667, 0.2183], ["Ga", 0.5, 0.5, 0.2183], ["Ga", 0.6667, 0.8333, 0.2183], ["Ga", 0.5, 0.0, 0.2183], ["Ga", 0.6667, 0.3333, 0.2183], ["Ga", 0.8333, 0.6667, 0.2183], ["Ga", 0.8333, 0.1667, 0.2183], ["N", 0.1667, 0.6667, 0.2317], ["N", 0.3333, 1.0, 0.2317], ["N", 0.1667, 0.1667, 0.2317], ["N", 0.3333, 0.5, 0.2317], ["N", 0.5, 0.8333, 0.2317], ["N", 0.5, 0.3333, 0.2317], ["N", 0.6667, 0.6667, 0.2317], ["N", 0.8333, 1.0, 0.2317], ["N", 0.6667, 0.1667, 0.2317], ["N", 0.8333, 0.5, 0.2317], ["N", 0.0, 0.8333, 0.2317], ["N", 1.0, 0.3333, 0.2317], ["H", 0.3333, 1.0, 0.2532], ["H", 0.1667, 0.1667, 0.2532], ["H", 0.3333, 0.5, 0.2532], ["H", 0.5, 0.8333, 0.2532], ["H", 0.6667, 0.6667, 0.2532], ["H", 0.6667, 0.1667, 0.2532], ["H", 0.8333, 0.5, 0.2532], ["H", 0.0, 0.8333, 0.2532], ["H", 1.0, 0.3333, 0.2532], ["Ti", 0.3268, 0.8728, 0.6898], ["O", 0.3822, 0.6533, 0.7579], ["Si", 0.5365, 0.1043, 0.8949], ["O", 0.5991, 0.6958, 0.7232], ["O", 0.0951, 0.0808, 0.6677], ["Ti", 0.4179, 0.6036, 0.7158], ["O", 0.4944, 0.5268, 0.629], ["Ti", 0.2341, 0.5478, 0.8381], ["O", 0.1435, 0.278, 0.7662], ["O", 0.6106, 0.4823, 0.8246], ["O", 0.7983, 0.2371, 0.9346], ["Ti", 0.9832, 0.8427, 0.6428], ["O", 0.8774, 0.3629, 0.7512], ["O", 0.012, 0.9719, 0.9613], ["O", 0.4017, 0.444, 0.7966], ["Si", 0.6195, 0.2145, 0.7947], ["O", 0.7148, 0.7437, 0.8363], ["O", 0.9646, 0.6114, 0.7184], ["O", 0.3355, 0.6477, 0.6285], ["O", 0.4816, 0.2031, 0.8092], ["O", 0.407, 0.1097, 0.8805], ["O", 0.1305, 0.4568, 0.7403], ["Ti", 0.0176, 0.5337, 0.7453], ["O", 0.6563, 0.107, 0.8105], ["Si", 0.3544, 0.3358, 0.9461], ["O", 0.4983, 0.4826, 0.9584], ["O", 0.1626, 0.7169, 0.6814], ["O", 0.3781, 0.757, 0.7136], ["Ti", 0.2804, 0.4751, 0.7729], ["O", 0.967, 0.788, 0.6796], ["Si", 0.7964, 0.1735, 0.6916], ["Ti", 0.4036, 0.3034, 0.8214], ["Si", 0.7575, 0.4783, 0.8258], ["O", 0.0238, 0.2446, 0.9133], ["O", 0.2892, 0.1593, 0.6276], ["O", 0.1835, 0.4803, 0.8028], ["Si", 0.1753, 0.1602, 0.7791], ["O", 0.8269, 0.0082, 0.8257], ["O", 0.1359, 0.2855, 0.6276], ["Si", 0.2, 0.5145, 0.9489], ["O", 0.7448, 0.3772, 0.7995], ["O", 0.3314, 0.8653, 0.7747], ["O", 0.9391, 0.391, 0.8859], ["O", 0.2311, 0.3766, 0.9573], ["Si", 0.6022, 0.9407, 0.6509], ["Ti", 0.5659, 0.6249, 0.8154], ["O", 0.137, 0.8424, 0.8105], ["O", 0.8343, 0.6985, 0.9587], ["O", 0.8362, 0.8223, 0.7467], ["O", 0.9995, 0.4658, 0.6261], ["O", 0.5607, 0.2072, 0.921], ["O", 0.7198, 0.0246, 0.6747], ["O", 0.453, 0.9194, 0.6619], ["O", 0.4238, 0.638, 0.8336], ["O", 0.1859, 0.515, 0.9153], ["Si", 0.0387, 0.9149, 0.8843], ["O", 0.0827, 0.6334, 0.7772], ["O", 0.6393, 0.7949, 0.9638], ["O", 0.1642, 0.0743, 0.8879], ["O", 0.8988, 0.1735, 0.7165], ["Ti", 0.6487, 0.6641, 0.9455], ["O", 0.3555, 0.3051, 0.9129], ["O", 0.073, 0.8197, 0.8638], ["Si", 0.6769, 0.7822, 0.752], ["O", 0.8826, 0.262, 0.838], ["Ti", 0.9674, 0.263, 0.7502], ["Ti", 0.4441, 0.8492, 0.7489], ["O", 0.056, 0.4745, 0.9641], ["O", 0.6822, 0.2024, 0.7069], ["O", 0.9322, 0.1625, 0.9675], ["Si", 0.7832, 0.8951, 0.8505], ["O", 0.0325, 0.0157, 0.7753], ["O", 0.4472, 0.9983, 0.7242], ["O", 0.2229, 0.1814, 0.8112], ["O", 0.5728, 0.0608, 0.9636], ["O", 0.8878, 0.5326, 0.6666], ["O", 0.6306, 0.6966, 0.7812], ["O", 0.6645, 0.8987, 0.8698], ["O", 0.8324, 0.7161, 0.6252], ["O", 0.3025, 0.1802, 0.7583], ["O", 0.4114, 0.5808, 0.678], ["O", 0.995, 0.8357, 0.9145], ["O", 0.1704, 0.414, 0.8661], ["Si", 0.3255, 0.1975, 0.8859], ["O", 0.1489, 0.6509, 0.8426], ["Si", 0.0626, 0.7315, 0.8362], ["O", 0.679, 0.164, 0.8763], ["O", 0.9018, 0.626, 0.8257], ["Si", 0.9977, 0.8315, 0.9485], ["Si", 0.1446, 0.1509, 0.6366], ["O", 0.6803, 0.3459, 0.9654], ["Si", 0.8165, 0.1392, 0.8141], ["O", 0.8747, 0.2916, 0.6679], ["Si", 0.8134, 0.3024, 0.8641], ["Si", 0.0021, 0.9159, 0.7484], ["Si", 0.3723, 0.2867, 0.7317], ["Si", 0.8916, 0.1624, 0.9349], ["O", 0.0055, 0.0099, 0.6224], ["O", 0.1087, 0.7933, 0.9618], ["O", 0.5997, 0.1699, 0.7622], ["O", 0.2583, 0.9924, 0.6897], ["Si", 0.8673, 0.4048, 0.6468], ["O", 0.5126, 0.281, 0.725], ["O", 0.3316, 0.6524, 0.9613], ["O", 0.5941, 0.7905, 0.6445], ["O", 0.888, 0.1765, 0.7835], ["O", 0.629, 0.901, 0.7541], ["O", 0.6117, 0.7035, 0.9122], ["Ti", 0.6294, 0.8848, 0.9062], ["Si", 0.4528, 0.6289, 0.645], ["Si", 0.5609, 0.1657, 0.7294], ["O", 0.0563, 0.0047, 0.72], ["O", 0.7926, 0.005, 0.9222], ["Si", 0.6518, 0.2112, 0.9476], ["O", 0.0981, 0.8464, 0.754], ["O", 0.7523, 0.4016, 0.8548], ["Si", 0.0797, 0.3877, 0.8946], ["O", 0.6368, 0.0197, 0.6202], ["O", 0.1225, 0.8304, 0.6274], ["O", 0.336, 0.205, 0.9633], ["O", 0.7213, 0.3352, 0.6291], ["O", 0.3685, 0.2983, 0.8585], ["Si", 0.1652, 0.8018, 0.7797], ["O", 0.2765, 0.232, 0.704], ["Si", 0.9954, 0.6603, 0.6861], ["O", 0.9113, 0.9248, 0.8706], ["O", 0.5066, 0.9509, 0.9054], ["O", 0.3854, 0.4385, 0.7371], ["Si", 0.1719, 0.0713, 0.6957]]}, "structure_after_r2scan": {"lattice_angstrom": [[9.567, 5.524, 0.0], [-9.567, 5.524, 0.0], [0.0, 0.0, 47.592]], "sites_fractional": [["Ga", 0.9974, 0.498, 0.5896], ["Ga", 0.1635, 0.8321, 0.5901], ["Ga", 0.9982, 0.9987, 0.5836], ["Ga", 0.1608, 0.3284, 0.5901], ["Ga", 0.3263, 0.6597, 0.5903], ["Ga", 0.331, 0.1656, 0.5902], ["Ga", 0.4947, 0.4979, 0.5906], ["Ga", 0.6581, 0.8267, 0.59], ["Ga", 0.5115, 0.0037, 0.5895], ["Ga", 0.6727, 0.3386, 0.592], ["Ga", 0.8316, 0.6695, 0.5883], ["Ga", 0.822, 0.1616, 0.5869], ["N", 0.1645, 0.6656, 0.5767], ["N", 0.338, 0.9991, 0.5783], ["N", 0.1672, 0.167, 0.5739], ["N", 0.3266, 0.494, 0.576], ["N", 0.4953, 0.8291, 0.5766], ["N", 0.5018, 0.3334, 0.5783], ["N", 0.6613, 0.6655, 0.576], ["N", 0.8235, 0.9947, 0.5764], ["N", 0.6655, 0.1734, 0.5744], ["N", 0.8332, 0.5036, 0.5761], ["N", 0.0001, 0.8324, 0.5738], ["N", 0.9937, 0.3267, 0.5761], ["Ga", 0.1666, 0.6667, 0.5356], ["Ga", 0.3339, 1.0, 0.536], ["Ga", 0.1683, 0.1685, 0.5341], ["Ga", 0.3324, 0.4989, 0.5354], ["Ga", 0.499, 0.8323, 0.5353], ["Ga", 0.5009, 0.3337, 0.5363], ["Ga", 0.6657, 0.6665, 0.5351], ["Ga", 0.831, 0.9989, 0.5344], ["Ga", 0.666, 0.1684, 0.5342], ["Ga", 0.8331, 0.5001, 0.5353], ["Ga", 0.0002, 0.832, 0.5339], ["Ga", 0.0001, 0.3329, 0.5351], ["N", 0.0, 0.5, 0.5215], ["N", 0.1667, 0.8333, 0.5215], ["N", 0.0, 0.0, 0.5215], ["N", 0.1667, 0.3333, 0.5215], ["N", 0.3333, 0.6667, 0.5215], ["N", 0.3333, 0.1667, 0.5215], ["N", 0.5, 0.5, 0.5215], ["N", 0.6667, 0.8333, 0.5215], ["N", 0.5, 0.0, 0.5215], ["N", 0.6667, 0.3333, 0.5215], ["N", 0.8333, 0.6667, 0.5215], ["N", 0.8333, 0.1667, 0.5215], ["Ga", 0.0, 0.5, 0.4804], ["Ga", 0.1667, 0.8333, 0.4804], ["Ga", 0.0, 0.0, 0.4804], ["Ga", 0.1667, 0.3333, 0.4804], ["Ga", 0.3333, 0.6667, 0.4804], ["Ga", 0.3333, 0.1667, 0.4804], ["Ga", 0.5, 0.5, 0.4804], ["Ga", 0.6667, 0.8333, 0.4804], ["Ga", 0.5, 0.0, 0.4804], ["Ga", 0.6667, 0.3333, 0.4804], ["Ga", 0.8333, 0.6667, 0.4804], ["Ga", 0.8333, 0.1667, 0.4804], ["N", 0.1667, 0.6667, 0.467], ["N", 0.3333, 1.0, 0.467], ["N", 0.1667, 0.1667, 0.467], ["N", 0.3333, 0.5, 0.467], ["N", 0.5, 0.8333, 0.467], ["N", 0.5, 0.3333, 0.467], ["N", 0.6667, 0.6667, 0.467], ["N", 0.8333, 1.0, 0.467], ["N", 0.6667, 0.1667, 0.467], ["N", 0.8333, 0.5, 0.467], ["N", 0.0, 0.8333, 0.467], ["N", 1.0, 0.3333, 0.467], ["Ga", 0.1667, 0.6667, 0.4258], ["Ga", 0.3333, 1.0, 0.4258], ["Ga", 0.1667, 0.1667, 0.4258], ["Ga", 0.3333, 0.5, 0.4258], ["Ga", 0.5, 0.8333, 0.4258], ["Ga", 0.5, 0.3333, 0.4258], ["Ga", 0.6667, 0.6667, 0.4258], ["Ga", 0.8333, 1.0, 0.4258], ["Ga", 0.6667, 0.1667, 0.4258], ["Ga", 0.8333, 0.5, 0.4258], ["Ga", 0.0, 0.8333, 0.4258], ["Ga", 1.0, 0.3333, 0.4258], ["N", 0.0, 0.5, 0.4124], ["N", 0.1667, 0.8333, 0.4124], ["N", 0.0, 0.0, 0.4124], ["N", 0.1667, 0.3333, 0.4124], ["N", 0.3333, 0.6667, 0.4124], ["N", 0.3333, 0.1667, 0.4124], ["N", 0.5, 0.5, 0.4124], ["N", 0.6667, 0.8333, 0.4124], ["N", 0.5, 0.0, 0.4124], ["N", 0.6667, 0.3333, 0.4124], ["N", 0.8333, 0.6667, 0.4124], ["N", 0.8333, 0.1667, 0.4124], ["Ga", 0.0, 0.5, 0.3713], ["Ga", 0.1667, 0.8333, 0.3713], ["Ga", 0.0, 0.0, 0.3713], ["Ga", 0.1667, 0.3333, 0.3713], ["Ga", 0.3333, 0.6667, 0.3713], ["Ga", 0.3333, 0.1667, 0.3713], ["Ga", 0.5, 0.5, 0.3713], ["Ga", 0.6667, 0.8333, 0.3713], ["Ga", 0.5, 0.0, 0.3713], ["Ga", 0.6667, 0.3333, 0.3713], ["Ga", 0.8333, 0.6667, 0.3713], ["Ga", 0.8333, 0.1667, 0.3713], ["N", 0.1667, 0.6667, 0.3578], ["N", 0.3333, 1.0, 0.3578], ["N", 0.1667, 0.1667, 0.3578], ["N", 0.3333, 0.5, 0.3578], ["N", 0.5, 0.8333, 0.3578], ["N", 0.5, 0.3333, 0.3578], ["N", 0.6667, 0.6667, 0.3578], ["N", 0.8333, 1.0, 0.3578], ["N", 0.6667, 0.1667, 0.3578], ["N", 0.8333, 0.5, 0.3578], ["N", 0.0, 0.8333, 0.3578], ["N", 1.0, 0.3333, 0.3578], ["H", 0.3333, 1.0, 0.3364], ["H", 0.1667, 0.1667, 0.3364], ["H", 0.3333, 0.5, 0.3364], ["H", 0.5, 0.8333, 0.3364], ["H", 0.6667, 0.6667, 0.3364], ["H", 0.6667, 0.1667, 0.3364], ["H", 0.8333, 0.5, 0.3364], ["H", 0.0, 0.8333, 0.3364], ["H", 1.0, 0.3333, 0.3364], ["Ga", 0.0085, 0.501, 0.9998], ["Ga", 0.1628, 0.8312, 0.9987], ["Ga", 0.9991, 0.0009, 0.999], ["Ga", 0.1656, 0.3323, 0.9996], ["Ga", 0.3368, 0.6711, 0.9994], ["Ga", 0.3337, 0.1688, 0.0003], ["Ga", 0.4985, 0.4951, 0.0012], ["Ga", 0.6656, 0.833, 0.0019], ["Ga", 0.5099, 0.0097, 0.9995], ["Ga", 0.6724, 0.3369, 0.0028], ["Ga", 0.8374, 0.6701, 0.0001], ["Ga", 0.8425, 0.1674, 0.0006], ["N", 0.1711, 0.6709, 0.0134], ["N", 0.3346, 0.0006, 0.0114], ["N", 0.1651, 0.1674, 0.0131], ["N", 0.3346, 0.5003, 0.013], ["N", 0.5005, 0.8376, 0.0132], ["N", 0.5016, 0.3332, 0.0146], ["N", 0.6662, 0.6623, 0.0132], ["N", 0.8326, 0.9959, 0.0141], ["N", 0.6777, 0.1717, 0.0148], ["N", 0.8429, 0.5069, 0.0128], ["N", 0.9999, 0.8348, 0.0142], ["N", 0.005, 0.3349, 0.0147], ["Ga", 0.1672, 0.6676, 0.0541], ["Ga", 0.3331, 0.9995, 0.0535], ["Ga", 0.1657, 0.1668, 0.0542], ["Ga", 0.3329, 0.4999, 0.0543], ["Ga", 0.4993, 0.834, 0.0543], ["Ga", 0.4998, 0.3332, 0.0551], ["Ga", 0.667, 0.6657, 0.0546], ["Ga", 0.8339, 0.9998, 0.0547], ["Ga", 0.6685, 0.1668, 0.055], ["Ga", 0.8358, 0.5019, 0.0543], ["Ga", 0.0002, 0.8338, 0.0545], ["Ga", 0.0007, 0.3336, 0.0549], ["N", 0.0, 0.5, 0.068], ["N", 0.1667, 0.8333, 0.068], ["N", 0.0, 0.0, 0.068], ["N", 0.1667, 0.3333, 0.068], ["N", 0.3333, 0.6667, 0.068], ["N", 0.3333, 0.1667, 0.068], ["N", 0.5, 0.5, 0.068], ["N", 0.6667, 0.8333, 0.068], ["N", 0.5, 0.0, 0.068], ["N", 0.6667, 0.3333, 0.068], ["N", 0.8333, 0.6667, 0.068], ["N", 0.8333, 0.1667, 0.068], ["Ga", 0.0, 0.5, 0.1091], ["Ga", 0.1667, 0.8333, 0.1091], ["Ga", 0.0, 0.0, 0.1091], ["Ga", 0.1667, 0.3333, 0.1091], ["Ga", 0.3333, 0.6667, 0.1091], ["Ga", 0.3333, 0.1667, 0.1091], ["Ga", 0.5, 0.5, 0.1091], ["Ga", 0.6667, 0.8333, 0.1091], ["Ga", 0.5, 0.0, 0.1091], ["Ga", 0.6667, 0.3333, 0.1091], ["Ga", 0.8333, 0.6667, 0.1091], ["Ga", 0.8333, 0.1667, 0.1091], ["N", 0.1667, 0.6667, 0.1226], ["N", 0.3333, 1.0, 0.1226], ["N", 0.1667, 0.1667, 0.1226], ["N", 0.3333, 0.5, 0.1226], ["N", 0.5, 0.8333, 0.1226], ["N", 0.5, 0.3333, 0.1226], ["N", 0.6667, 0.6667, 0.1226], ["N", 0.8333, 1.0, 0.1226], ["N", 0.6667, 0.1667, 0.1226], ["N", 0.8333, 0.5, 0.1226], ["N", 0.0, 0.8333, 0.1226], ["N", 1.0, 0.3333, 0.1226], ["Ga", 0.1667, 0.6667, 0.1637], ["Ga", 0.3333, 1.0, 0.1637], ["Ga", 0.1667, 0.1667, 0.1637], ["Ga", 0.3333, 0.5, 0.1637], ["Ga", 0.5, 0.8333, 0.1637], ["Ga", 0.5, 0.3333, 0.1637], ["Ga", 0.6667, 0.6667, 0.1637], ["Ga", 0.8333, 1.0, 0.1637], ["Ga", 0.6667, 0.1667, 0.1637], ["Ga", 0.8333, 0.5, 0.1637], ["Ga", 0.0, 0.8333, 0.1637], ["Ga", 1.0, 0.3333, 0.1637], ["N", 0.0, 0.5, 0.1772], ["N", 0.1667, 0.8333, 0.1772], ["N", 0.0, 0.0, 0.1772], ["N", 0.1667, 0.3333, 0.1772], ["N", 0.3333, 0.6667, 0.1772], ["N", 0.3333, 0.1667, 0.1772], ["N", 0.5, 0.5, 0.1772], ["N", 0.6667, 0.8333, 0.1772], ["N", 0.5, 0.0, 0.1772], ["N", 0.6667, 0.3333, 0.1772], ["N", 0.8333, 0.6667, 0.1772], ["N", 0.8333, 0.1667, 0.1772], ["Ga", 0.0, 0.5, 0.2183], ["Ga", 0.1667, 0.8333, 0.2183], ["Ga", 0.0, 0.0, 0.2183], ["Ga", 0.1667, 0.3333, 0.2183], ["Ga", 0.3333, 0.6667, 0.2183], ["Ga", 0.3333, 0.1667, 0.2183], ["Ga", 0.5, 0.5, 0.2183], ["Ga", 0.6667, 0.8333, 0.2183], ["Ga", 0.5, 0.0, 0.2183], ["Ga", 0.6667, 0.3333, 0.2183], ["Ga", 0.8333, 0.6667, 0.2183], ["Ga", 0.8333, 0.1667, 0.2183], ["N", 0.1667, 0.6667, 0.2317], ["N", 0.3333, 1.0, 0.2317], ["N", 0.1667, 0.1667, 0.2317], ["N", 0.3333, 0.5, 0.2317], ["N", 0.5, 0.8333, 0.2317], ["N", 0.5, 0.3333, 0.2317], ["N", 0.6667, 0.6667, 0.2317], ["N", 0.8333, 1.0, 0.2317], ["N", 0.6667, 0.1667, 0.2317], ["N", 0.8333, 0.5, 0.2317], ["N", 0.0, 0.8333, 0.2317], ["N", 1.0, 0.3333, 0.2317], ["H", 0.3333, 1.0, 0.2532], ["H", 0.1667, 0.1667, 0.2532], ["H", 0.3333, 0.5, 0.2532], ["H", 0.5, 0.8333, 0.2532], ["H", 0.6667, 0.6667, 0.2532], ["H", 0.6667, 0.1667, 0.2532], ["H", 0.8333, 0.5, 0.2532], ["H", 0.0, 0.8333, 0.2532], ["H", 1.0, 0.3333, 0.2532], ["Ti", 0.3252, 0.8676, 0.6896], ["O", 0.3822, 0.6531, 0.7571], ["Si", 0.5286, 0.1053, 0.8945], ["O", 0.6034, 0.6974, 0.7235], ["O", 0.0925, 0.0723, 0.667], ["Ti", 0.4249, 0.6079, 0.7149], ["O", 0.4983, 0.5275, 0.6281], ["Ti", 0.2251, 0.5473, 0.8382], ["O", 0.1413, 0.2822, 0.765], ["O", 0.6038, 0.4854, 0.8249], ["O", 0.7885, 0.2368, 0.9335], ["Ti", 0.9849, 0.8431, 0.6427], ["O", 0.8652, 0.3592, 0.7507], ["O", 0.006, 0.9724, 0.9615], ["O", 0.3949, 0.4454, 0.7963], ["Si", 0.6148, 0.2196, 0.7942], ["O", 0.7099, 0.7491, 0.8363], ["O", 0.9637, 0.6189, 0.7196], ["O", 0.3341, 0.6435, 0.6281], ["O", 0.476, 0.2066, 0.8085], ["O", 0.4024, 0.1147, 0.8794], ["O", 0.1194, 0.4599, 0.7416], ["Ti", 0.0048, 0.5332, 0.7469], ["O", 0.6535, 0.1128, 0.8098], ["Si", 0.3511, 0.3378, 0.946], ["O", 0.4953, 0.4846, 0.9582], ["O", 0.16, 0.7117, 0.6819], ["O", 0.3783, 0.7563, 0.7135], ["Ti", 0.2741, 0.4771, 0.7729], ["O", 0.9663, 0.7846, 0.6791], ["Si", 0.7905, 0.167, 0.6911], ["Ti", 0.3958, 0.305, 0.8209], ["Si", 0.751, 0.4821, 0.8259], ["O", 0.0139, 0.2442, 0.9124], ["O", 0.288, 0.156, 0.6274], ["O", 0.1769, 0.4819, 0.8027], ["Si", 0.1714, 0.1638, 0.7782], ["O", 0.824, 0.0145, 0.8257], ["O", 0.1372, 0.2844, 0.6278], ["Si", 0.195, 0.5141, 0.9488], ["O", 0.739, 0.3828, 0.7993], ["O", 0.3281, 0.8587, 0.7754], ["O", 0.9327, 0.3962, 0.8861], ["O", 0.2267, 0.3769, 0.957], ["Si", 0.6028, 0.9441, 0.6494], ["Ti", 0.5594, 0.6276, 0.8162], ["O", 0.1357, 0.8458, 0.8113], ["O", 0.8306, 0.6993, 0.9587], ["O", 0.8347, 0.8163, 0.7483], ["O", 0.9943, 0.4683, 0.6266], ["O", 0.5499, 0.205, 0.921], ["O", 0.7164, 0.0157, 0.6745], ["O", 0.4509, 0.9087, 0.6612], ["O", 0.4153, 0.6375, 0.8341], ["O", 0.1797, 0.5142, 0.9151], ["Si", 0.0327, 0.9184, 0.8845], ["O", 0.0725, 0.6335, 0.7788], ["O", 0.636, 0.7937, 0.964], ["O", 0.1592, 0.0774, 0.8881], ["O", 0.8955, 0.173, 0.7159], ["Ti", 0.6453, 0.6662, 0.9449], ["O", 0.3522, 0.3081, 0.9127], ["O", 0.0662, 0.8222, 0.8642], ["Si", 0.6765, 0.7822, 0.7528], ["O", 0.8768, 0.2674, 0.8382], ["Ti", 0.9612, 0.2649, 0.7499], ["Ti", 0.4425, 0.8475, 0.7492], ["O", 0.0514, 0.476, 0.9639], ["O", 0.6748, 0.194, 0.7063], ["O", 0.9243, 0.1648, 0.9668], ["Si", 0.7791, 0.9009, 0.8504], ["O", 0.0277, 0.021, 0.7741], ["O", 0.4418, 0.9941, 0.7245], ["O", 0.2157, 0.1835, 0.8104], ["O", 0.5661, 0.0601, 0.9633], ["O", 0.8834, 0.5232, 0.669], ["O", 0.6238, 0.6948, 0.7815], ["O", 0.6591, 0.9044, 0.8693], ["O", 0.8355, 0.7137, 0.6253], ["O", 0.2995, 0.1835, 0.7577], ["O", 0.4319, 0.5996, 0.6768], ["O", 0.9886, 0.8386, 0.9146], ["O", 0.1607, 0.4121, 0.8657], ["Si", 0.3199, 0.201, 0.8855], ["O", 0.1395, 0.6499, 0.843], ["Si", 0.0563, 0.7339, 0.8366], ["O", 0.6728, 0.1675, 0.8764], ["O", 0.895, 0.6304, 0.8261], ["Si", 0.9931, 0.8328, 0.9485], ["Si", 0.1437, 0.1479, 0.6363], ["O", 0.6725, 0.3443, 0.9653], ["Si", 0.8134, 0.1454, 0.8142], ["O", 0.8643, 0.2807, 0.6665], ["Si", 0.8068, 0.3064, 0.8643], ["Si", 0.0003, 0.9148, 0.7485], ["Si", 0.3675, 0.2859, 0.7304], ["Si", 0.8824, 0.1629, 0.9343], ["O", 0.0041, 0.0086, 0.6221], ["O", 0.1063, 0.7969, 0.9616], ["O", 0.5935, 0.1743, 0.7617], ["O", 0.2571, 0.9885, 0.6896], ["Si", 0.8612, 0.4019, 0.6471], ["O", 0.5054, 0.2765, 0.7231], ["O", 0.3277, 0.6516, 0.961], ["O", 0.5997, 0.799, 0.6374], ["O", 0.8891, 0.1847, 0.784], ["O", 0.6291, 0.9017, 0.7542], ["O", 0.6058, 0.7073, 0.9118], ["Ti", 0.6216, 0.8866, 0.9056], ["Si", 0.4582, 0.632, 0.6432], ["Si", 0.5544, 0.1625, 0.7288], ["O", 0.049, 0.9945, 0.7191], ["O", 0.7844, 0.0047, 0.9219], ["Si", 0.6432, 0.21, 0.9473], ["O", 0.1022, 0.8532, 0.7552], ["O", 0.7448, 0.4047, 0.8548], ["Si", 0.0714, 0.3888, 0.8944], ["O", 0.6377, 0.0363, 0.6208], ["O", 0.1253, 0.8321, 0.6276], ["O", 0.3326, 0.2076, 0.9632], ["O", 0.7172, 0.3402, 0.6291], ["O", 0.36, 0.302, 0.8582], ["Si", 0.1632, 0.8022, 0.7807], ["O", 0.2665, 0.2262, 0.7035], ["Si", 0.9931, 0.6573, 0.6867], ["O", 0.906, 0.9298, 0.8708], ["O", 0.4968, 0.951, 0.9045], ["O", 0.3826, 0.439, 0.7351], ["Si", 0.1674, 0.064, 0.6955]]}, "definitions": "The barrier for holes is the channel's valence edge less the insulator's, and that for electrons is the insulator's conduction edge less the channel's. By our own rule, the glass's valence edge passes over one filled level for every 20 anions, which in oxides usually puts it 0.2 to 0.7 eV under the highest, and with nitrogen can put it further. Its conduction edge passes over up to as many empty levels that are spread over fewer than ten atoms.", "run_times": ["r²SCAN and HSE06 on the channel's crystal (4 atoms): 11 s on 16 vCPUs (Intel Xeon).", "melt, quench and vibrations of the glass with PET-MAD, 6 runs (111 atoms): 951 to 2,157 s each on 4 vCPUs (AMD EPYC, Intel Xeon).", "r²SCAN relaxation of the glass in the DFT code, 6 runs (111 atoms): 108 to 285 s each on 16 vCPUs (AMD EPYC).", "levels of the glass in the DFT code, once with HSE06 and twice with dielectric-dependent PBE0, 6 runs (111 atoms): 272 to 908 s each on 16 vCPUs (AMD EPYC, Intel Xeon).", "melt and quench of the insulator on the channel with PET-MAD, 10 runs (297 atoms): 1,196 to 1,668 s each on 16 vCPUs (AMD EPYC).", "r²SCAN relaxation of the stack in the DFT code, 10 runs (387 atoms): 305 to 554 s each on 16 vCPUs (AMD EPYC)."]}